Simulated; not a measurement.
{"formula": "Tl2CdSnSe4", "space_group": "I-42m", "property": "relaxed structure and ground state", "method": {"name": "rev-vdW-DF2", "program": "VASP 6.6.1", "in_general": "The crystal is relaxed with density functional theory in VASP, a plane-wave PAW code, using rev-vdW-DF2, a nonlocal van der Waals functional, with spin. DFT starts from a learned potential's guess (PET-MAD or PET-OMat) where that lies near the starting structure, and from the starting structure too where the guess goes far. A few collinear magnetic orders are tried wherever a moment survives, and the relaxation keeps the starting symmetry unless such an order lowers it. All this is at 0 K, for perfectly ordered crystals, without zero-point energy, spin–orbit coupling or a Hubbard U. VASP gives the energies, forces and stresses, and our own optimiser moves the atoms and the cell, with the stress corrected for the finite cutoff.", "caveats": ["Spin–orbit coupling, which is left out, may narrow or close this gap. In our tests on 202 insulators with thallium, pooled over methods from PBE and r²SCAN to hybrids and G₀W₀, it took 0.15 eV off the gap in the median, and up to 1.0."]}, "structure": {"cell": {"a": 8.074, "c": 6.923}, "sites": [["Tl", "4c", 0, 0.5, 0], ["Cd", "2a", 0, 0, 0], ["Sn", "2b", 0, 0, 0.5], ["Se", "8i", 0.1756, 0.1756, 0.2642]], "relaxed_in": "rev-vdW-DF2", "starting_structure": "a calculated one, made by putting other elements into a structure from the Materials Project or the Crystallography Open Database and relaxing it with the learned potential PET-OMat", "before_relaxation": {"space_group": "I-42m", "cell": {"a": 8.253, "c": 7.038}, "sites": [["Tl", "4c", 0, 0.5, 0], ["Cd", "2a", 0, 0, 0], ["Sn", "2b", 0, 0, 0.5], ["Se", "8i", 0.1704, 0.1704, 0.2661]]}}, "values": {"volume_Å3_per_atom": 28.21, "density_g_per_cm3": 7.03, "formation_energy_eV_per_atom": -0.45, "band_gap_eV": 0.59, "least_direct_gap_eV": 0.59, "magnetic_order": "none"}, "notes_on_the_results": {"notes": ["Relaxed Tl₂CdSnSe₄: space group I-42m, 8 atoms in the primitive cell, 28.21 Å³ per atom, 7.03 g/cm³", "Neighbours: Tl has 8 Se (4 at 3.40 and 4 at 3.50 Å) and 2 Tl at 3.46 Å. Cd has 4 Se at 2.71 Å [CdSe₄ tetrahedron, angles 95 to 117°]. Sn has 4 Se at 2.59 Å [SnSe₄ tetrahedron, angles 102 to 114°]. Se has 1 Sn at 2.59 Å, 1 Cd at 2.71 Å (Sn–Se–Cd 82°) and 4 Tl (2 at 3.40 and 2 at 3.50 Å). The shortest Cd–Sn distance is 3.46 Å.", "Formation energy: −0.450 eV per atom, from hcp Tl (space group P6_3/mmc), hcp Cd (space group P6_3/mmc), grey Sn (space group Fd-3m) and trigonal Se (space group P3_121).", "Magnetism: no moments survive from a start with parallel spins.", "Band gap (rev-vdW-DF2): 0.59 eV, direct, at the zone-boundary point k = (1, 0, 0). Spin–orbit coupling, which is left out, may narrow or close this gap. In our tests on 202 insulators with thallium, pooled over methods from PBE and r²SCAN to hybrids and G₀W₀, it took 0.15 eV off the gap in the median, and up to 1.0. Here k is in the reciprocal axes of the conventional cell."]}, "run_times": {"this_calculation": ["The learned potential PET-MAD, first guess at the structure, which DFT may not use (8 atoms): 13 s on 4 vCPUs (AMD EPYC).", "VASP, rev-vdW-DF2 single point (8 atoms, 3×3×3 k-mesh, spin-polarised, light settings): 28 s on 16 vCPUs (AMD EPYC).", "The learned potential PET-OMat, finite-difference Hessian to precondition DFT's relaxation, 2 runs (8 atoms): 7 s each on 4 vCPUs (Intel Xeon).", "VASP, rev-vdW-DF2 relaxation, 2 runs (8 atoms): 84 s (3×3×3 k-mesh, 4 steps) and 2.4 min (5×5×5 k-mesh, 3 steps) on 16 vCPUs (AMD EPYC).", "VASP, rev-vdW-DF2 single point with band energies (8 atoms, 5×5×5 k-mesh, bands at 63 k-points): 74 s on 16 vCPUs (AMD EPYC).", "Together these used 90 vCPU-minutes."]}}